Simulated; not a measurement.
{"series": "on β-Si₃N₄(0001) with 6.0 NH₂ and 6.0 NH per nm²: first MEt₃ binds at N–H and loses Et as C₂H₆; and in this step NH₃ replaces the grafted group's Et with NH₂, releasing C₂H₆, helped by one NH₃ from the gas, which passes the proton on", "what_changes": "the central atom M", "about": "These values are gathered from the members' own records, and the series may have further members that aren't given here. A pair of members is compared in the methods that have both. The methods disagree on it if two put it in opposite orders, each by more than any stated margin, and it's otherwise too close to tell if one is within that margin. Signs are counted likewise. A percentage is null where the mean size is within the margin. Agreement between methods doesn't show that they're right.", "quantities": [{"quantity": "the barrier from the lowest earlier minimum on the surface to the saddle, in eV", "methods_and_checks": ["Plane-wave PAW DFT on slabs in VASP 6.6.1, with no zero-point terms. A learned potential proposed the structures, r²SCAN+rVV10 converged them, and any other method is a single point on those. This sort of step missed our check against measurements. Against 4 measured apparent activation energies, of silanes with silica's OH and of water with Al–CH₃, with zero-point terms added, r²SCAN+rVV10 was off by 0.27 eV on average (31% of their mean size), and too low in 2. On the same structures the error was 0.26 eV (30%) in HSE06-D3(BJ), 0.28 eV (33%) in rev-vdW-DF2, 0.48 eV (56%) in RPBE. Of 5 differences over 0.3 eV between those cases, r²SCAN+rVV10 had the right sign in 3, and was off by 0.45 eV (55%) on average. One reference was measured in supercritical CO₂, and one is our slope through two measured rates. No barrier of a metal precursor, or on a nitride, was checked. As a rough test of energies, one molecule's ligand exchanges in r²SCAN+rVV10 released this share of a whole cycle's measured heat, which includes the film's condensation: 72% for Al₂O₃. These checks, and any counts of repeated searches, are from calculations in our DFT code, another code. On our DFT code's structures for 81 cases, VASP's barriers and energies differed from that code's by a mean 0.016 eV in r²SCAN+rVV10 (1.4% of their mean size), by 0.009 eV or less in HSE06-D3(BJ) and RPBE (under 1%), and by 0.031 eV in rev-vdW-DF2 (3%). In the 38 quickest of 64 cases that were repeated whole, r²SCAN+rVV10's values differed by a median 0.013 eV (1%). But three of those searches ended with another path or site, and had values up to fourfold, or 1.5 eV, apart. RPBE has no dispersion term, so can put a state that dispersion binds, as it does a large adsorbed molecule, far too high. The methods' agreement is therefore also counted without it. A value “on a cluster” is a hybrid's on the slab, corrected to the named method on a cluster that is cut from it, and so isn't independent of that hybrid's."], "members": [{"member": "Al", "note": "Its own record lists a doubt.", "r²SCAN+rVV10": 1.27, "HSE06-D3(BJ)": 1.36, "rev-vdW-DF2": 1.23, "RPBE": 1.3, "ωB97M-V on a cluster": 1.5}, {"member": "Ga", "note": "Its own record lists a doubt.", "r²SCAN+rVV10": 1.74, "HSE06-D3(BJ)": 1.81, "rev-vdW-DF2": 1.58, "RPBE": 1.22, "ωB97M-V on a cluster": 1.99}], "agreement": {"margin": 0.03, "all methods but RPBE and ωB97M-V on a cluster": {"on_each_member's_sign": {"agree": 2, "disagree": 0}, "on_each_pair's_order": {"agree": 1, "disagree": 0}}, "all methods": {"on_each_member's_sign": {"agree": 2, "disagree": 0}, "on_each_pair's_order": {"agree": 0, "disagree": 1}}, "HSE06-D3(BJ) against r²SCAN+rVV10": {"on_each_member's_sign": {"agree": 2, "disagree": 0}, "on_each_pair's_order": {"agree": 1, "disagree": 0}, "mean_difference": 0.08, "mean_absolute_difference_as_percent_of_the_mean_size": 5.3, "mean_absolute_difference_in_changes_between_members_as_percent_of_their_mean_size": 4.3}, "rev-vdW-DF2 against r²SCAN+rVV10": {"on_each_member's_sign": {"agree": 2, "disagree": 0}, "on_each_pair's_order": {"agree": 1, "disagree": 0}, "mean_difference": -0.1, "mean_absolute_difference_as_percent_of_the_mean_size": 6.6, "mean_absolute_difference_in_changes_between_members_as_percent_of_their_mean_size": 25.5}, "RPBE against r²SCAN+rVV10": {"on_each_member's_sign": {"agree": 2, "disagree": 0}, "on_each_pair's_order": {"agree": 0, "disagree": 1}, "mean_difference": -0.245, "mean_absolute_difference_as_percent_of_the_mean_size": 18.3, "mean_absolute_difference_in_changes_between_members_as_percent_of_their_mean_size": 117.0}, "ωB97M-V on a cluster against r²SCAN+rVV10": {"on_each_member's_sign": {"agree": 2, "disagree": 0}, "on_each_pair's_order": {"agree": 1, "disagree": 0}, "mean_difference": 0.24, "mean_absolute_difference_as_percent_of_the_mean_size": 15.9, "mean_absolute_difference_in_changes_between_members_as_percent_of_their_mean_size": 4.3}}}, {"quantity": "the largest rise on the whole way from the reactants to the products, any desorption included, in eV", "methods_and_checks": ["Plane-wave PAW DFT on slabs in VASP 6.6.1, with no zero-point terms. A learned potential proposed the structures, r²SCAN+rVV10 converged them, and any other method is a single point on those. This sort of step missed our check against measurements. Against 4 measured apparent activation energies, of silanes with silica's OH and of water with Al–CH₃, with zero-point terms added, r²SCAN+rVV10 was off by 0.27 eV on average (31% of their mean size), and too low in 2. On the same structures the error was 0.26 eV (30%) in HSE06-D3(BJ), 0.28 eV (33%) in rev-vdW-DF2, 0.48 eV (56%) in RPBE. Of 5 differences over 0.3 eV between those cases, r²SCAN+rVV10 had the right sign in 3, and was off by 0.45 eV (55%) on average. One reference was measured in supercritical CO₂, and one is our slope through two measured rates. No barrier of a metal precursor, or on a nitride, was checked. As a rough test of energies, one molecule's ligand exchanges in r²SCAN+rVV10 released this share of a whole cycle's measured heat, which includes the film's condensation: 72% for Al₂O₃. These checks, and any counts of repeated searches, are from calculations in our DFT code, another code. On our DFT code's structures for 81 cases, VASP's barriers and energies differed from that code's by a mean 0.016 eV in r²SCAN+rVV10 (1.4% of their mean size), by 0.009 eV or less in HSE06-D3(BJ) and RPBE (under 1%), and by 0.031 eV in rev-vdW-DF2 (3%). In the 38 quickest of 64 cases that were repeated whole, r²SCAN+rVV10's values differed by a median 0.013 eV (1%). But three of those searches ended with another path or site, and had values up to fourfold, or 1.5 eV, apart. RPBE has no dispersion term, so can put a state that dispersion binds, as it does a large adsorbed molecule, far too high. The methods' agreement is therefore also counted without it. A value “on a cluster” is a hybrid's on the slab, corrected to the named method on a cluster that is cut from it, and so isn't independent of that hybrid's."], "members": [{"member": "Al", "note": "Its own record lists a doubt.", "r²SCAN+rVV10": 1.27, "HSE06-D3(BJ)": 1.36, "rev-vdW-DF2": 1.23, "RPBE": 1.3, "ωB97M-V on a cluster": 1.5}, {"member": "Ga", "note": "Its own record lists a doubt.", "r²SCAN+rVV10": 1.74, "HSE06-D3(BJ)": 1.81, "rev-vdW-DF2": 1.58, "RPBE": 1.22, "ωB97M-V on a cluster": 1.99}], "agreement": {"margin": 0.03, "all methods but RPBE and ωB97M-V on a cluster": {"on_each_member's_sign": {"agree": 2, "disagree": 0}, "on_each_pair's_order": {"agree": 1, "disagree": 0}}, "all methods": {"on_each_member's_sign": {"agree": 2, "disagree": 0}, "on_each_pair's_order": {"agree": 0, "disagree": 1}}, "HSE06-D3(BJ) against r²SCAN+rVV10": {"on_each_member's_sign": {"agree": 2, "disagree": 0}, "on_each_pair's_order": {"agree": 1, "disagree": 0}, "mean_difference": 0.08, "mean_absolute_difference_as_percent_of_the_mean_size": 5.3, "mean_absolute_difference_in_changes_between_members_as_percent_of_their_mean_size": 4.3}, "rev-vdW-DF2 against r²SCAN+rVV10": {"on_each_member's_sign": {"agree": 2, "disagree": 0}, "on_each_pair's_order": {"agree": 1, "disagree": 0}, "mean_difference": -0.1, "mean_absolute_difference_as_percent_of_the_mean_size": 6.6, "mean_absolute_difference_in_changes_between_members_as_percent_of_their_mean_size": 25.5}, "RPBE against r²SCAN+rVV10": {"on_each_member's_sign": {"agree": 2, "disagree": 0}, "on_each_pair's_order": {"agree": 0, "disagree": 1}, "mean_difference": -0.245, "mean_absolute_difference_as_percent_of_the_mean_size": 18.3, "mean_absolute_difference_in_changes_between_members_as_percent_of_their_mean_size": 117.0}, "ωB97M-V on a cluster against r²SCAN+rVV10": {"on_each_member's_sign": {"agree": 2, "disagree": 0}, "on_each_pair's_order": {"agree": 1, "disagree": 0}, "mean_difference": 0.24, "mean_absolute_difference_as_percent_of_the_mean_size": 15.9, "mean_absolute_difference_in_changes_between_members_as_percent_of_their_mean_size": 4.3}}}, {"quantity": "the saddle's energy from the gas, in eV", "methods_and_checks": ["Plane-wave PAW DFT on slabs in VASP 6.6.1, with no zero-point terms. A learned potential proposed the structures, r²SCAN+rVV10 converged them, and any other method is a single point on those. This sort of step missed our check against measurements. Against 4 measured apparent activation energies, of silanes with silica's OH and of water with Al–CH₃, with zero-point terms added, r²SCAN+rVV10 was off by 0.27 eV on average (31% of their mean size), and too low in 2. On the same structures the error was 0.26 eV (30%) in HSE06-D3(BJ), 0.28 eV (33%) in rev-vdW-DF2, 0.48 eV (56%) in RPBE. Of 5 differences over 0.3 eV between those cases, r²SCAN+rVV10 had the right sign in 3, and was off by 0.45 eV (55%) on average. One reference was measured in supercritical CO₂, and one is our slope through two measured rates. No barrier of a metal precursor, or on a nitride, was checked. As a rough test of energies, one molecule's ligand exchanges in r²SCAN+rVV10 released this share of a whole cycle's measured heat, which includes the film's condensation: 72% for Al₂O₃. These checks, and any counts of repeated searches, are from calculations in our DFT code, another code. On our DFT code's structures for 81 cases, VASP's barriers and energies differed from that code's by a mean 0.016 eV in r²SCAN+rVV10 (1.4% of their mean size), by 0.009 eV or less in HSE06-D3(BJ) and RPBE (under 1%), and by 0.031 eV in rev-vdW-DF2 (3%). In the 38 quickest of 64 cases that were repeated whole, r²SCAN+rVV10's values differed by a median 0.013 eV (1%). But three of those searches ended with another path or site, and had values up to fourfold, or 1.5 eV, apart. RPBE has no dispersion term, so can put a state that dispersion binds, as it does a large adsorbed molecule, far too high. The methods' agreement is therefore also counted without it. A value “on a cluster” is a hybrid's on the slab, corrected to the named method on a cluster that is cut from it, and so isn't independent of that hybrid's."], "members": [{"member": "Al", "note": "Its own record lists a doubt.", "r²SCAN+rVV10": -0.03, "HSE06-D3(BJ)": 0.12, "rev-vdW-DF2": 0.01, "RPBE": 0.3, "ωB97M-V on a cluster": 0.32}, {"member": "Ga", "note": "Its own record lists a doubt.", "r²SCAN+rVV10": 0.91, "HSE06-D3(BJ)": 1.0, "rev-vdW-DF2": 0.81, "RPBE": 1.12, "ωB97M-V on a cluster": 1.22}], "agreement": {"margin": 0.03, "all methods but RPBE and ωB97M-V on a cluster": {"on_each_member's_sign": {"agree": 1, "disagree": 0, "too_close_to_tell": 1}, "on_each_pair's_order": {"agree": 1, "disagree": 0}}, "all methods": {"on_each_member's_sign": {"agree": 1, "disagree": 0, "too_close_to_tell": 1}, "on_each_pair's_order": {"agree": 1, "disagree": 0}}, "HSE06-D3(BJ) against r²SCAN+rVV10": {"on_each_member's_sign": {"agree": 1, "disagree": 0, "too_close_to_tell": 1}, "on_each_pair's_order": {"agree": 1, "disagree": 0}, "mean_difference": 0.12, "mean_absolute_difference_as_percent_of_the_mean_size": 25.5, "mean_absolute_difference_in_changes_between_members_as_percent_of_their_mean_size": 6.4}, "rev-vdW-DF2 against r²SCAN+rVV10": {"on_each_member's_sign": {"agree": 1, "disagree": 0, "too_close_to_tell": 1}, "on_each_pair's_order": {"agree": 1, "disagree": 0}, "mean_difference": -0.03, "mean_absolute_difference_as_percent_of_the_mean_size": 14.9, "mean_absolute_difference_in_changes_between_members_as_percent_of_their_mean_size": 14.9}, "RPBE against r²SCAN+rVV10": {"on_each_member's_sign": {"agree": 1, "disagree": 0, "too_close_to_tell": 1}, "on_each_pair's_order": {"agree": 1, "disagree": 0}, "mean_difference": 0.27, "mean_absolute_difference_as_percent_of_the_mean_size": 57.4, "mean_absolute_difference_in_changes_between_members_as_percent_of_their_mean_size": 12.8}, "ωB97M-V on a cluster against r²SCAN+rVV10": {"on_each_member's_sign": {"agree": 1, "disagree": 0, "too_close_to_tell": 1}, "on_each_pair's_order": {"agree": 1, "disagree": 0}, "mean_difference": 0.33, "mean_absolute_difference_as_percent_of_the_mean_size": 70.2, "mean_absolute_difference_in_changes_between_members_as_percent_of_their_mean_size": 4.3}}}, {"quantity": "the adsorption energy, in eV", "methods_and_checks": ["Plane-wave PAW DFT on slabs in VASP 6.6.1, with no zero-point terms. A learned potential proposed the structures, r²SCAN+rVV10 converged them, and any other method is a single point on those. This sort of step missed our check against measurements. Against 4 measured apparent activation energies, of silanes with silica's OH and of water with Al–CH₃, with zero-point terms added, r²SCAN+rVV10 was off by 0.27 eV on average (31% of their mean size), and too low in 2. On the same structures the error was 0.26 eV (30%) in HSE06-D3(BJ), 0.28 eV (33%) in rev-vdW-DF2, 0.48 eV (56%) in RPBE. Of 5 differences over 0.3 eV between those cases, r²SCAN+rVV10 had the right sign in 3, and was off by 0.45 eV (55%) on average. One reference was measured in supercritical CO₂, and one is our slope through two measured rates. No barrier of a metal precursor, or on a nitride, was checked. As a rough test of energies, one molecule's ligand exchanges in r²SCAN+rVV10 released this share of a whole cycle's measured heat, which includes the film's condensation: 72% for Al₂O₃. These checks, and any counts of repeated searches, are from calculations in our DFT code, another code. On our DFT code's structures for 81 cases, VASP's barriers and energies differed from that code's by a mean 0.016 eV in r²SCAN+rVV10 (1.4% of their mean size), by 0.009 eV or less in HSE06-D3(BJ) and RPBE (under 1%), and by 0.031 eV in rev-vdW-DF2 (3%). In the 38 quickest of 64 cases that were repeated whole, r²SCAN+rVV10's values differed by a median 0.013 eV (1%). But three of those searches ended with another path or site, and had values up to fourfold, or 1.5 eV, apart. RPBE has no dispersion term, so can put a state that dispersion binds, as it does a large adsorbed molecule, far too high. The methods' agreement is therefore also counted without it. A value “on a cluster” is a hybrid's on the slab, corrected to the named method on a cluster that is cut from it, and so isn't independent of that hybrid's."], "members": [{"member": "Al", "note": "Its own record lists a doubt. In its adsorbed state a bond of the surface's own has already changed.", "r²SCAN+rVV10": -1.3, "HSE06-D3(BJ)": -1.24, "rev-vdW-DF2": -1.22, "RPBE": -1.0, "ωB97M-V on a cluster": -1.18}, {"member": "Ga", "note": "Its own record lists a doubt.", "r²SCAN+rVV10": -0.83, "HSE06-D3(BJ)": -0.81, "rev-vdW-DF2": -0.77, "RPBE": -0.1, "ωB97M-V on a cluster": -0.77}], "agreement": {"margin": 0.03, "all methods but RPBE and ωB97M-V on a cluster": {"on_each_member's_sign": {"agree": 2, "disagree": 0}, "on_each_pair's_order": {"agree": 1, "disagree": 0}}, "all methods": {"on_each_member's_sign": {"agree": 2, "disagree": 0}, "on_each_pair's_order": {"agree": 1, "disagree": 0}}, "HSE06-D3(BJ) against r²SCAN+rVV10": {"on_each_member's_sign": {"agree": 2, "disagree": 0}, "on_each_pair's_order": {"agree": 1, "disagree": 0}, "mean_difference": 0.04, "mean_absolute_difference_as_percent_of_the_mean_size": 3.8, "mean_absolute_difference_in_changes_between_members_as_percent_of_their_mean_size": 8.5}, "rev-vdW-DF2 against r²SCAN+rVV10": {"on_each_member's_sign": {"agree": 2, "disagree": 0}, "on_each_pair's_order": {"agree": 1, "disagree": 0}, "mean_difference": 0.07, "mean_absolute_difference_as_percent_of_the_mean_size": 6.6, "mean_absolute_difference_in_changes_between_members_as_percent_of_their_mean_size": 4.3}, "RPBE against r²SCAN+rVV10": {"on_each_member's_sign": {"agree": 2, "disagree": 0}, "on_each_pair's_order": {"agree": 1, "disagree": 0}, "mean_difference": 0.515, "mean_absolute_difference_as_percent_of_the_mean_size": 48.4, "mean_absolute_difference_in_changes_between_members_as_percent_of_their_mean_size": 91.5}, "ωB97M-V on a cluster against r²SCAN+rVV10": {"on_each_member's_sign": {"agree": 2, "disagree": 0}, "on_each_pair's_order": {"agree": 1, "disagree": 0}, "mean_difference": 0.09, "mean_absolute_difference_as_percent_of_the_mean_size": 8.5, "mean_absolute_difference_in_changes_between_members_as_percent_of_their_mean_size": 12.8}}}, {"quantity": "the reaction energy, in eV", "methods_and_checks": ["Plane-wave PAW DFT on slabs in VASP 6.6.1, with no zero-point terms. A learned potential proposed the structures, r²SCAN+rVV10 converged them, and any other method is a single point on those. This sort of step missed our check against measurements. Against 4 measured apparent activation energies, of silanes with silica's OH and of water with Al–CH₃, with zero-point terms added, r²SCAN+rVV10 was off by 0.27 eV on average (31% of their mean size), and too low in 2. On the same structures the error was 0.26 eV (30%) in HSE06-D3(BJ), 0.28 eV (33%) in rev-vdW-DF2, 0.48 eV (56%) in RPBE. Of 5 differences over 0.3 eV between those cases, r²SCAN+rVV10 had the right sign in 3, and was off by 0.45 eV (55%) on average. One reference was measured in supercritical CO₂, and one is our slope through two measured rates. No barrier of a metal precursor, or on a nitride, was checked. As a rough test of energies, one molecule's ligand exchanges in r²SCAN+rVV10 released this share of a whole cycle's measured heat, which includes the film's condensation: 72% for Al₂O₃. These checks, and any counts of repeated searches, are from calculations in our DFT code, another code. On our DFT code's structures for 81 cases, VASP's barriers and energies differed from that code's by a mean 0.016 eV in r²SCAN+rVV10 (1.4% of their mean size), by 0.009 eV or less in HSE06-D3(BJ) and RPBE (under 1%), and by 0.031 eV in rev-vdW-DF2 (3%). In the 38 quickest of 64 cases that were repeated whole, r²SCAN+rVV10's values differed by a median 0.013 eV (1%). But three of those searches ended with another path or site, and had values up to fourfold, or 1.5 eV, apart. RPBE has no dispersion term, so can put a state that dispersion binds, as it does a large adsorbed molecule, far too high. The methods' agreement is therefore also counted without it. A value “on a cluster” is a hybrid's on the slab, corrected to the named method on a cluster that is cut from it, and so isn't independent of that hybrid's."], "members": [{"member": "Al", "note": "Its own record lists a doubt.", "r²SCAN+rVV10": -1.26, "HSE06-D3(BJ)": -1.18, "rev-vdW-DF2": -1.21, "RPBE": -1.45}, {"member": "Ga", "note": "Its own record lists a doubt. In RPBE another of its products lies lower.", "r²SCAN+rVV10": -0.81, "HSE06-D3(BJ)": -0.79, "rev-vdW-DF2": -0.78, "RPBE": -1.01}], "agreement": {"margin": 0.03, "all methods but RPBE": {"on_each_member's_sign": {"agree": 2, "disagree": 0}, "on_each_pair's_order": {"agree": 1, "disagree": 0}}, "all methods": {"on_each_member's_sign": {"agree": 2, "disagree": 0}, "on_each_pair's_order": {"agree": 1, "disagree": 0}}, "HSE06-D3(BJ) against r²SCAN+rVV10": {"on_each_member's_sign": {"agree": 2, "disagree": 0}, "on_each_pair's_order": {"agree": 1, "disagree": 0}, "mean_difference": 0.05, "mean_absolute_difference_as_percent_of_the_mean_size": 4.8, "mean_absolute_difference_in_changes_between_members_as_percent_of_their_mean_size": 13.3}, "rev-vdW-DF2 against r²SCAN+rVV10": {"on_each_member's_sign": {"agree": 2, "disagree": 0}, "on_each_pair's_order": {"agree": 1, "disagree": 0}, "mean_difference": 0.04, "mean_absolute_difference_as_percent_of_the_mean_size": 3.9, "mean_absolute_difference_in_changes_between_members_as_percent_of_their_mean_size": 4.4}, "RPBE against r²SCAN+rVV10": {"on_each_member's_sign": {"agree": 2, "disagree": 0}, "on_each_pair's_order": {"agree": 1, "disagree": 0}, "mean_difference": -0.195, "mean_absolute_difference_as_percent_of_the_mean_size": 18.8, "mean_absolute_difference_in_changes_between_members_as_percent_of_their_mean_size": 2.2}}}]}